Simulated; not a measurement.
{"formula": "Cs2K2PuO6", "space_group": "C2/m", "property": "refractive index and optical absorption", "method": {"name": "r²SCAN with spin–orbit coupling, by independent particles, with the shift that would give HSE06's gap without the coupling, and without excitons, local fields or phonons", "program": "dft", "known_error": "In our tests it missed 15 measured gaps of compounds of Tl, Pb or Bi by 0.4 eV on average, mostly too low, and eight refractive indices were 4% too high."}, "notes": ["Each transition is smeared by 0.1 eV, which limits how well an onset is placed.", "The remaining notes are on the crystal's structure and ground state.", "The ground state's two gaps alone don't show whether spin–orbit coupling has inverted the bands.", "Where empty 5f levels set the gap, that in r²SCAN can be far narrower than a hybrid functional's, and we haven't tested it against measurement.", "With spin–orbit coupling a gap in r²SCAN is usually too narrow, unless the bands are inverted, so it needn't be nearer the real one than the gap without."], "caution": "Some of these results are doubtful; see the notes after them.", "structure": {"cell": {"a": 6.785, "b": 10.812, "c": 6.997, "beta": 110.19}, "sites": [["Cs", "4g", 0, 0.1847, 0], ["K", "4h", 0, 0.3438, 0.5], ["Pu", "2c", 0, 0, 0.5], ["O", "4i", 0.1754, 0, 0.3242], ["O", "8j", 0.1784, 0.13, 0.6694]], "relaxed_in": "r²SCAN", "starting_structure": "a calculated one from the Alexandria database"}, "values": {"refractive_index_at_long_wavelengths": 1.83, "electronic_permittivity": 3.35, "refractive_index_at_589_nm": 1.91, "refractive_index_at_589_nm_by_polarisation": {"at 5° from a": 1.89, "nearly perpendicular to the ab plane": 1.92, "along b": 1.93}, "birefringence_at_long_wavelengths": 0.029, "birefringence_at_589_nm": 0.046, "abbe_number": null, "onset_of_direct_absorption_at_1_per_μm_eV": 2.35, "onset_above_band_gap_eV": 0.05, "onset_of_direct_absorption_at_10_per_μm_eV": 4.12, "direct_absorption_at_589_nm_per_μm": 0, "efficiency_of_an_ideal_solar_cell_0.5_μm_thick_by_direct_absorption_percent": 9.8}, "ground_state": {"method": "r²SCAN", "program": "dft", "energy_above_hull_meV_per_atom": 105, "magnetic_order": "none"}, "notes_on_the_results": {"notes": ["Every transition is moved up by 1.85 eV, which without the coupling would make the least direct gap 2.62 eV, as in HSE06. The coupling narrows r²SCAN's least direct gap by 0.30 eV, to 0.47 eV, which the shift makes 2.31 eV. It narrows r²SCAN's band gap by 0.31 eV, and the same change turns the 2.61 eV in HSE06 into 2.30 eV.", "Some polarisation reaches 1 per μm at 2.33 eV, and at 2.80 eV all of them do, a spread of 0.46 eV. The first polarisation lies along b and the last at 31° from c, 90° apart. In between, the strongest absorption falls back to 0.31 per μm, at 2.65 eV.", "Up to 9 eV, the mean ε₂, smoothed by 0.1 eV, has 6 peaks, of which the lowest in energy and the most prominent are 0.78 at 2.9 eV, 5.7 at 4.4 eV, 5.1 at 7.5 eV and 5.5 at 8.8 eV.", "The mean index rises by 0.0431 from 656 to 486 nm, for an Abbe number of 21.2, which doesn't count, since the crystal absorbs at or near those wavelengths.", "Sunlight (AM1.5G) offers 8.9 mA/cm² above the band gap of 2.30 eV, of which a film 500 nm thick on a mirror, with no reflection at its front, absorbs 5.4. With only the radiative loss of a perfect absorber with that gap, a film's efficiency would be 9.8%. That is as uncertain as the absorption near the edge.", "Without the coupling, by the same functional and shift, absorption would reach 1 per μm at 3.77 eV, which is 1.16 eV above its band gap of 2.61 eV; the index at 589 nm would be 1.90; a film's efficiency would be 1.6%.", "The shift exceeds the unshifted direct gap with the coupling, so the strength of the absorption near the edge is uncertain. r²SCAN misplaces the f levels of Pu, so the transitions from or to them are unreliable.", "HSE06's own gap with the coupling is 2.17 eV, where this spectrum takes 2.30."]}, "run_times": {"this_property": ["r²SCAN single point (11 atoms, 45 k-points): 13 s on 4 vCPUs (Intel Xeon).", "HSE06 single point with band energies (11 atoms, 64 k-points, bands at 2 k-points): 2.1 min on 16 vCPUs (Intel Xeon).", "r²SCAN+SOC single point with band energies (11 atoms, 64 k-points, with a search for the band edges over many further k-points): 4.5 min on 16 vCPUs (Intel Xeon).", "r²SCAN+SOC ground state and band symmetries (11 atoms, 4×4×4 k-mesh): 52 s on 16 vCPUs (Intel Xeon).", "r²SCAN+SOC single point with independent-particle optics (11 atoms, 192 k-points, 1,536-point k-mesh for the optics, 116 empty bands): 48 min on 16 vCPUs (Intel Xeon).", "r²SCAN single point with independent-particle optics (11 atoms, 192 k-points, 1,536-point k-mesh for the optics, 58 empty bands): 3.2 min on 16 vCPUs (Intel Xeon).", "r²SCAN single point with independent-particle optics (11 atoms, 160 k-points, 58 empty bands, k·p interpolation between the k-points): 16 min on 4 vCPUs (Intel Xeon).", "Together these used 17 vCPU-hours."]}}